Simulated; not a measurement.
{"formula": "C8H16Cl5NbO2", "space_group": "P-1", "property": "orbital make-up of the electronic states", "method": {"name": "r²SCAN+rVV10, with Löwdin's projections of the states", "program": "our DFT code", "known_error": "In our tests on 61 crystals, our DFT code and VASP agreed within 0.05 eV on a centre and 1 point on a share nine times in ten, but another choice of orbitals often changes a share by 10 to 60% of itself, and typically moves a centre by 0.1 eV, or by 0.3 for an early metal's d and 0.7 for a metal's p."}, "notes": ["Our DFT code projects the states on free atoms' orbitals, made orthogonal by Löwdin's method, and our own script averages over energy, so counts and shares are approximate.", "A shell's centre is the mean energy of the middle 80% of its filled states, over all its element's atoms, and its marks are the means around their 10% and 90% points. Its count includes its share of the bonds, so a formally empty shell has one too.", "Energies are from the valence-band top, and states are counted down to −12 eV. A shell may have gaps between its marks, so its centre is a mean and needn't be a level. Weight in a distant band can pull a mark far out, and the centre too.", "The shares of the highest filled and the lowest empty state are means over any states that are degenerate with them. Those within 0.3 eV can differ, since a flatter band nearby can outweigh that state.", "The rest of the states lies in shells that aren't named, such as most elements' outer s, or in no orbital, as between the atoms. Most metals' empty p shells aren't projected on, so their neighbours' counts and shares take in part of that weight.", "The remaining notes are on the crystal's structure and ground state.", "In a crystal of molecules, the gap in r²SCAN+rVV10 was typically 35 to 45% narrower than by G₀W₀ in our tests."], "caution": "Some of these results are doubtful; see the notes after them.", "values": {"filled_shells": {"Nb 4d": {"electrons_per_atom": 2.9, "centre_eV": -2.87, "lower_mark_eV": -5.4, "upper_mark_eV": -2.0}, "H 1s": {"electrons_per_atom": 0.7, "centre_eV": -4.78, "lower_mark_eV": -10.7, "upper_mark_eV": -2.0}, "C 2p": {"electrons_per_atom": 3.0, "centre_eV": -4.25, "lower_mark_eV": -7.8, "upper_mark_eV": -1.5}, "O 2p": {"electrons_per_atom": 4.3, "centre_eV": -4.06, "lower_mark_eV": -7.8, "upper_mark_eV": -0.7}, "Cl 3p": {"electrons_per_atom": 5.4, "centre_eV": -1.33, "lower_mark_eV": -3.0, "upper_mark_eV": -0.2}}, "shares_within_0.3_eV_of_the_valence_band_top_percent": {"Cl 3p": 75, "C 2p": 17, "O 2p": 5, "H 1s": 3, "the rest": 1}, "shares_within_0.3_eV_of_the_conduction_band_bottom_percent": {"Nb 4d": 69, "Cl 3p": 26, "H 1s": 1, "C 2p": 1, "the rest": 4}, "shares_of_the_highest_filled_state_percent": {"Cl 3p": 56, "C 2p": 31, "O 2p": 7, "H 1s": 4, "the rest": 1}, "shares_of_the_lowest_empty_state_percent": {"Nb 4d": 69, "Cl 3p": 25, "H 1s": 1, "the rest": 4}}, "structure": {"cell": {"a": 6.539, "b": 8.752, "c": 13.491, "alpha": 86.42, "beta": 89.29, "gamma": 76.56}, "sites": [["Nb", "2i", 0.1531, 0.2199, 0.2275], ["H", "2i", 0.0055, 0.2901, 0.8393], ["H", "2i", 0.0562, 0.0925, 0.8011], ["H", "2i", 0.1002, 0.887, 0.9684], ["H", "2i", 0.1918, 0.6779, 0.9781], ["H", "2i", 0.2158, 0.1415, 0.8959], ["H", "2i", 0.2259, 0.6046, 0.4553], ["H", "2i", 0.2204, 0.7879, 0.5079], ["H", "2i", 0.2177, 0.2461, 0.5669], ["H", "2i", 0.2128, 0.4481, 0.872], ["H", "2i", 0.349, 0.7978, 0.9159], ["H", "2i", 0.3779, 0.5856, 0.3012], ["H", "2i", 0.4041, 0.6225, 0.5514], ["H", "2i", 0.4072, 0.1654, 0.477], ["H", "2i", 0.4063, 0.0751, 0.5994], ["H", "2i", 0.4332, 0.3063, 0.9154], ["H", "2i", 0.4698, 0.4801, 0.8487], ["C", "2i", 0.1258, 0.1831, 0.828], ["C", "2i", 0.1892, 0.7849, 0.9312], ["C", "2i", 0.3221, 0.6786, 0.4835], ["C", "2i", 0.3823, 0.1871, 0.5552], ["C", "2i", 0.3756, 0.3927, 0.8539], ["C", "2i", 0.3832, 0.3125, 0.7607], ["C", "2i", 0.4755, 0.7174, 0.4103], ["C", "2i", 0.4819, 0.6611, 0.3174], ["O", "2i", 0.0895, 0.7758, 0.8412], ["O", "2i", 0.2654, 0.2145, 0.7493], ["Cl", "2i", 0.0168, 0.4295, 0.3317], ["Cl", "2i", 0.0952, 0.0395, 0.3561], ["Cl", "2i", 0.2095, 0.4136, 0.0992], ["Cl", "2i", 0.3134, 0.01, 0.1219], ["Cl", "2i", 0.5041, 0.2072, 0.2823]], "relaxed_in": "r²SCAN+rVV10", "starting_structure": "a measured one from the Crystallography Open Database"}, "ground_state": {"method": "r²SCAN+rVV10", "program": "our DFT code", "energy_above_hull_meV_per_atom": 90, "magnetic_order": "none"}, "notes_on_the_results": {"notes": ["What a shell has below the lowest energy that is counted, as in the 2s bands of N, O and F, is left out, so its count can be short. That limit may run through a band here, so the marks and centres of H 1s may depend on it."]}, "run_times": {"this_property": ["Our DFT code, r²SCAN+rVV10 single point with density of states (64 atoms, 36 k-points, 315-point k-mesh for the density of states): 2.2 min on 16 vCPUs (AMD EPYC)."]}}